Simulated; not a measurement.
{"formula": "Zn2(AsO4)(OH)", "space_group": "P-1", "property": "orbital make-up of the electronic states", "method": {"name": "r²SCAN, with Löwdin's projections of the states", "program": "our DFT code", "known_error": "In our tests on 61 crystals, our DFT code and VASP agreed within 0.05 eV on a centre and 1 point on a share nine times in ten, but another choice of orbitals often changes a share by 10 to 60% of itself, and typically moves a centre by 0.1 eV, or by 0.3 for an early metal's d and 0.7 for a metal's p."}, "notes": ["Our DFT code projects the states on free atoms' orbitals, made orthogonal by Löwdin's method, and our own script averages over energy, so counts and shares are approximate.", "A shell's centre is the mean energy of the middle 80% of its filled states, over all its element's atoms, and its marks are the means around their 10% and 90% points. Its count includes its share of the bonds, so a formally empty shell has one too.", "What a shell has below the lowest energy that is counted, as in the 2s bands of N, O and F, is left out, so its count can be short.", "In our tests against measurement (in arXiv:1505.05245 and arXiv:2007.11150), r²SCAN put the d states of Zn and Cd 1.6 to 3.2 eV too high.", "Energies are from the valence-band top, and states are counted down to −12 eV, or −17 for Zn 3d and As 4s. A shell may have gaps between its marks, so its centre is a mean and needn't be a level. Weight in a distant band can pull a mark far out, and the centre too.", "The shares of the highest filled and the lowest empty state are means over any states that are degenerate with them. Those within 0.3 eV can differ, since a flatter band nearby can outweigh that state.", "The remaining notes are on the crystal's structure and ground state.", "The gap in r²SCAN is typically 20 to 30% too narrow, by our tests."], "caution": "Some of these results are doubtful; see the notes after them.", "values": {"filled_shells": {"Zn 3d": {"electrons_per_atom": 9.9, "centre_eV": -3.94, "lower_mark_eV": -5.2, "upper_mark_eV": -1.9}, "H 1s": {"electrons_per_atom": 0.3, "centre_eV": -5.83, "lower_mark_eV": -6.5, "upper_mark_eV": -2.8}, "As 4s": {"electrons_per_atom": 0.5, "centre_eV": -8.71, "lower_mark_eV": -9.0, "upper_mark_eV": -6.3}, "As 4p": {"electrons_per_atom": 1.2, "centre_eV": -4.83, "lower_mark_eV": -6.2, "upper_mark_eV": -2.3}, "O 2p": {"electrons_per_atom": 5.1, "centre_eV": -2.79, "lower_mark_eV": -6.2, "upper_mark_eV": -0.5}}, "shares_within_0.3_eV_of_the_valence_band_top_percent": {"O 2p": 80, "Zn 3d": 18, "the rest": 2}, "shares_within_0.3_eV_of_the_conduction_band_bottom_percent": {"As 4s": 14, "O 2p": 11, "H 1s": 4, "the rest": 70}, "shares_of_the_highest_filled_state_percent": {"O 2p": 80, "Zn 3d": 19, "the rest": 1}, "shares_of_the_lowest_empty_state_percent": {"As 4s": 14, "O 2p": 8, "H 1s": 5, "the rest": 73}}, "structure": {"cell": {"a": 5.623, "b": 5.815, "c": 6.728, "alpha": 76.57, "beta": 75.97, "gamma": 87.93}, "sites": [["Zn", "2i", 0.0217, 0.2339, 0.3127], ["Zn", "2i", 0.3929, 0.7499, 0.9996], ["H", "2i", 0.4261, 0.4046, 0.3121], ["As", "2i", 0.1687, 0.2539, 0.7748], ["O", "2i", 0.045, 0.7523, 0.996], ["O", "2i", 0.0553, 0.1115, 0.6242], ["O", "2i", 0.2384, 0.5349, 0.6414], ["O", "2i", 0.3526, 0.3906, 0.1983], ["O", "2i", 0.4231, 0.1171, 0.8332]], "relaxed_in": "r²SCAN", "starting_structure": "a measured one from the Crystallography Open Database"}, "ground_state": {"method": "r²SCAN", "program": "our DFT code", "energy_above_hull_meV_per_atom": 0, "magnetic_order": "none"}, "notes_on_the_results": {"notes": ["The rest of the states lies in shells that aren't named, such as most elements' outer s, or in no orbital, as between the atoms. At the conduction-band bottom it is so large that the named shells are a poor description. Most metals' empty p shells aren't projected on, so their neighbours' counts and shares take in part of that weight."]}, "run_times": {"this_property": ["Our DFT code, r²SCAN single point with density of states (18 atoms, 100 k-points, 900-point k-mesh for the density of states): 31 s on 16 vCPUs (AMD EPYC)."]}}